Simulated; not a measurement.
{"formula": "CdGeN2", "space_group": "I-42d", "property": "point defect", "of": {"defect": "interstitial N"}, "method": {"name": "HSE06 supercell at one k-point, with the atoms held where r²SCAN left them after a search in PBEsol, and corrected for its size", "program": "VASP 6.6.1, with our DFT code for the band gap and the permittivities, and pydefect 0.10.1 for the correction"}, "notes": ["Charges from +3 to −3 were calculated, in a supercell of 64 atoms whose images lie 9.8 Å apart. There, at one mean-value k-point, away from Γ, VASP relaxed 26 defect structures with PBEsol, and then, with r²SCAN, the best at each charge that the defect held. A relaxation stops, often at its first step in the second functional, once it is predicted to gain under 4 meV more in the first or 8 meV in the second, and that gain is counted. One that runs out of steps may have up to 50 meV left. The size correction (after Kumagai and Oba) uses a static permittivity of 11.3 to 12.5 by axis.", "Each charge's spin was chosen at a k-point that splits degenerate levels, and in PBEsol unless another came close there, so a higher one may be the true one. Only its likeliest places were calculated, so a lower one may have been missed. Only the nearest neighbours are listed, so longer bonds may be left out.", "The remaining notes are on the crystal's structure and ground state.", "The gap in r²SCAN is typically 20 to 30% too narrow, by our tests."], "caution": "Some of these results are doubtful; see the notes after them.", "values": {"host_band_gap_eV": 2.02, "stable_charges": [2, 1, 0], "transition_levels": [{"charges": "+2/+1", "above_valence_band_eV": 0.97, "below_conduction_band_eV": 1.05}, {"charges": "+1/0", "above_valence_band_eV": 1.86, "below_conduction_band_eV": 0.16}]}, "structure": {"cell": {"a": 4.92, "c": 8.624}, "sites": [["Cd", "4a", 0, 0, 0], ["Ge", "4b", 0, 0, 0.5], ["N", "8d", 0.3186, 0.25, 0.125]], "relaxed_in": "r²SCAN", "starting_structure": "a calculated one from the Materials Project"}, "ground_state": {"method": "r²SCAN", "program": "our DFT code", "energy_above_hull_meV_per_atom": 10, "magnetic_order": "none"}, "notes_on_the_results": {"notes": ["VASP then ran HSE06 on four of the defect's structures and on the perfect cell, with the atoms held. Those are the states that were stable in r²SCAN or might become so, and the hybrid hasn't tested any other charge. The valence-band top is the perfect cell's highest level, moved by r²SCAN's step from its k-point to the true top, and the gap of 2.0 eV is HSE06's by our DFT code.", "As the Fermi level rises through the gap, the defect's charge goes from +2 to +1, then 0. (+2/+1) lies 0.97 eV above the valence-band top and 1.05 eV below the conduction-band bottom. (+1/0) lies 1.86 eV above the valence-band top and 0.16 eV below the conduction-band bottom. No negative state was found to be stable in the gap.", "Counting from the valence-band top, the study from r²SCAN's energies, in the same gap, has (+3/+2) at 0.14 eV; (+2/+1) at 1.02 eV; (+1/0) at 1.85 eV.", "At a charge of 0, with one unpaired electron and 77% of the atoms' spin on two N, it has 1 N at 1.37 Å. At a charge of +1, with two unpaired electrons and 77% of the atoms' spin on two N, it has 1 N at 1.29 Å. At a charge of +2, with one unpaired electron and 61% of the atoms' spin on one N, it has 1 N at 1.19 Å.", "At a charge of +3, HSE06 leaves a force of 1.4 eV/Å, net of any in the perfect cell, on an atom of a localised state that misses being stable by 0.01 eV, so that state might gain up to some tenths of an eV by relaxing.", "The remaining notes are on the crystal's structure and ground state.", "The crystal lies 10 meV per atom above another structure of this formula, one from the Materials Project in space group Pna2_1."], "on_the_method": {"known_error": "This sort of defect wasn't checked systematically, but donors' levels deeper than 0.1 eV were 0.3 eV from measured ones on average, and anion vacancies' 0.5 eV."}}, "run_times": {"this_property": ["Our DFT code, r²SCAN single point (8 atoms, 5×5×5 k-mesh): 8 s on 4 vCPUs (AMD EPYC).", "Our DFT code, HSE06 single point with band energies (8 atoms, 128 k-points, bands at 1 k-point): 18 s on 16 vCPUs (AMD EPYC).", "Our DFT code, r²SCAN single point with band energies (8 atoms, 6×6×6 k-mesh, bands at 4 k-points): 10 s on 4 vCPUs (AMD EPYC).", "Our DFT code, r²SCAN DFPT Γ-point phonons, permittivity and Born charges with their ground state (8 atoms, 200 k-points, 600-point k-mesh for the density and further k-points of its own for the field's response): 42 s on 16 vCPUs (AMD EPYC).", "pydefect, finite-size charge corrections, 34 runs: 2 to 3 s each on 4 vCPUs, summing to 77 s.", "Its runs, timed or not, include those on the perfect crystal, and the semilocal search for the defect's structures."]}}